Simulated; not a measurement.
{"material": "amorphous Ge₁₆S₈₄", "nominal_atomic_percent": {"Ge": 16.0, "S": 84.0}, "how_its_cells_were_made": "A learned potential (a NEP) cooled 6 melts of about 100 atoms (starting temperature 1200 K) at 0.7 K/ps, under 0.3 GPa, and another, PET-MAD, annealed them. VASP, in r²SCAN+rVV10 without spin, then relaxed each glass's atoms and volume at 0 K. The melts were cooled under a load, which was chosen to bring six trial glasses near their measured densities. So fast a quench leaves more disorder than a real glass has, and the composition may really crystallise or unmix.", "cell": "Number 4 of 6. One cell's values scatter about the glass's.", "atoms_in_the_cell": {"Ge": 16, "S": 84}, "structure": {"method": "A learned potential's quench, last relaxed in r²SCAN+rVV10 by our DFT code.", "cubic_cell_side_angstrom": 13.834, "positions_angstrom": {"Ge": [[0.58, 12.57, 10.9], [12.77, 7.15, 11.9], [12.95, 13.62, 3.59], [0.63, 7.59, 1.3], [8.72, 10.56, 1.26], [6.68, 7.84, 0.22], [4.82, 1.45, 9.24], [12.49, 12.65, 6.81], [6.24, 9.42, 11.01], [8.24, 8.85, 6.44], [4.0, 13.45, 6.4], [10.53, 9.07, 3.67], [7.09, 8.62, 3.41], [10.58, 3.76, 2.59], [9.49, 4.18, 5.73], [4.39, 1.68, 4.44]], "S": [[5.22, 7.46, 8.57], [7.9, 0.17, 9.03], [3.31, 12.75, 0.99], [5.41, 2.15, 2.5], [12.16, 4.53, 3.99], [6.99, 5.69, 13.35], [9.11, 0.22, 10.68], [8.82, 3.19, 3.84], [9.22, 2.15, 11.38], [0.9, 4.11, 1.91], [12.07, 0.18, 12.48], [6.56, 4.06, 9.92], [0.02, 9.12, 2.85], [2.54, 7.38, 6.31], [1.73, 11.82, 1.91], [8.93, 6.92, 7.46], [5.33, 9.26, 13.03], [7.71, 2.38, 12.75], [1.21, 4.48, 11.26], [0.45, 3.07, 12.62], [7.27, 13.65, 0.91], [2.08, 8.79, 0.1], [3.04, 0.73, 8.11], [8.24, 12.19, 13.64], [12.98, 11.03, 8.31], [3.54, 3.64, 5.12], [4.73, 4.1, 2.26], [9.87, 10.09, 5.55], [10.37, 13.22, 7.35], [9.8, 7.65, 10.52], [11.7, 2.08, 1.58], [8.38, 1.51, 0.67], [0.18, 0.44, 6.77], [12.85, 0.31, 10.55], [10.28, 2.6, 7.1], [6.01, 13.4, 9.58], [12.53, 8.1, 4.04], [8.74, 8.63, 0.14], [11.1, 5.67, 5.33], [4.75, 4.35, 10.82], [3.4, 12.08, 12.88], [4.56, 10.32, 9.79], [5.59, 7.62, 2.16], [1.67, 9.35, 6.27], [0.03, 3.91, 8.21], [5.96, 3.07, 8.2], [9.0, 7.47, 3.38], [9.78, 0.81, 6.04], [12.7, 11.75, 4.76], [0.97, 6.19, 5.94], [2.5, 13.48, 11.66], [1.04, 11.59, 8.92], [7.79, 4.98, 1.25], [9.9, 5.14, 0.97], [6.5, 7.32, 10.21], [13.78, 5.9, 7.76], [1.76, 3.05, 0.35], [3.66, 8.51, 9.36], [7.55, 10.49, 7.8], [0.88, 7.91, 11.05], [2.83, 0.1, 4.55], [13.56, 11.22, 12.51], [11.03, 0.37, 2.52], [7.21, 10.77, 2.87], [12.77, 6.63, 0.24], [9.04, 10.41, 9.24], [4.23, 2.38, 11.23], [1.84, 5.91, 2.24], [8.01, 10.83, 10.96], [4.95, 4.81, 4.17], [13.34, 1.45, 5.09], [7.81, 5.43, 6.58], [10.8, 10.58, 2.05], [0.08, 13.02, 1.62], [11.25, 8.78, 11.53], [4.36, 11.24, 6.51], [2.94, 10.47, 5.19], [11.64, 12.04, 12.55], [9.95, 5.84, 11.44], [11.89, 5.32, 10.92], [6.28, 8.5, 5.45], [5.88, 0.7, 5.8], [2.25, 7.35, 12.47], [1.65, 3.58, 9.46]]}}, "density": {"method": "The volume that VASP's r²SCAN+rVV10 gave after the learned potential's quench.", "known_error": "It was about 4% under the measured density in 32 chalcogenide glasses and films.", "g_per_cm3": 2.42}, "thermal_conductivity": {"method": "Calculated by the harmonic theory of Allen and Feldman, in r²SCAN+rVV10 without spin, by our plane-wave PAW DFT code. That relaxed the cell's atoms again at its volume, to 0.003 eV/Å, and found its force constants by perturbation theory, at 300 eV and Γ. They were interpolated to 4×4×4 wavevectors, with the long-ranged forces of the Born charges. A mode's diffusivity sums its couplings to the others by the heat flux, and we gave that sum's delta function a Gaussian's standard deviation of 0.64 meV, which is four spacings of the lower half of the modes. The modes have Bose–Einstein statistics, and the structure is frozen at every temperature. Anharmonicity, the long free paths of sound waves, any electrons' heat and a film's interfaces are left out.", "known_error": "It usually reads low, and it failed its check on changes. For about 35 chalcogenide glasses and films at room temperature, it gave a median of about 0.75 of the measured value, and 0.6 to 1.15 for eight in ten. Most bulk selenides read about 0.7, as did Ge₂Sb₂Te₅, the best-measured film, while one laboratory's films and two Te-rich glasses mostly read high. It followed the changes among bulk Ge–Ga–Se glasses, but among like tellurides it did worse than assuming none. Other temperatures are unchecked, and many such glasses soften or crystallise below 600 K.", "at_300_k_w_per_m_k": 0.151, "along_x_y_and_z_at_300_k_w_per_m_k": [0.117, 0.154, 0.181], "by_temperature_w_per_m_k": {"100 K": 0.13, "150 K": 0.141, "200 K": 0.146, "250 K": 0.149, "300 K": 0.151, "400 K": 0.153, "500 K": 0.154, "600 K": 0.154}}, "dielectric_response": {"method": "Perturbation theory in r²SCAN+rVV10 by our DFT code, on one shifted k-point, with the ions' part from the harmonic modes at Γ. One soft mode can dominate that part in a cell.", "known_error": "These weren't checked against measurements, and defect levels in a quenched cell's gap can inflate them. In 99 chalcogenide cells the electronic constant was a median 6% above that of a method in VASP, and the static one 9%.", "electronic_dielectric_constant": 4.75, "static_dielectric_constant": 5.58, "mean_born_charges_e": {"Ge": 2.36, "S": -0.45}}, "run_times": ["r²SCAN+rVV10 relaxation, perturbation theory with a field and Allen–Feldman sums in our DFT code (100 atoms): 501 s on 16 vCPUs (AMD EPYC)."]}